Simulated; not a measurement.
{"formula": "Cs2ThIBr5", "space_group": "I4mm", "property": "spin–orbit splittings at the band edges", "method": {"name": "r²SCAN with spin–orbit coupling", "program": "dft", "known_error": "In our tests on 11 semiconductors with no atom heavier than tellurium, r²SCAN's split-off energies were typically 5% under the measured ones (in Carrier and Wei, arXiv:cond-mat/0403409), while its gaps are usually too narrow, and its spin splittings have had only one test against measurement (Sakano et al., arXiv:1205.3005)."}, "notes": ["The bands, and so the gap, were made self-consistent with spin–orbit coupling, with no atom moved.", "Coordinates of k are in the reciprocal axes of the conventional cell.", "The remaining notes are on the crystal's structure and ground state.", "The gap of a halide in r²SCAN+rVV10 is typically 25 to 35% too narrow, by our tests.", "With spin–orbit coupling a gap in r²SCAN+rVV10 is usually too narrow, so it needn't be nearer the real one than the gap without."], "caution": "Some of these results are doubtful; see the notes after them.", "values": {"r²SCAN_gap_without_the_coupling_eV": 4.0, "r²SCAN_gap_with_the_coupling_eV": 3.73, "valence_top_at": "Γ", "conduction_bottom_at": "near k = (0.17, 0.17, 0)", "valence_spin_splitting_meV": 0, "valence_spin_splitting_coefficient_α_eV_Å": "under 0.05", "conduction_spin_splitting_meV": 2}, "structure": {"cell": {"a": 7.937, "c": 11.389}, "sites": [["Cs", "4b", 0, 0.5, 0], ["Th", "2a", 0, 0, 0.2481], ["I", "2a", 0, 0, 0.5178], ["Br", "2a", 0, 0, -0.0007], ["Br", "8c", 0.2518, 0.2518, 0.2543]], "relaxed_in": "r²SCAN+rVV10", "starting_structure": "a calculated one from the Alexandria database"}, "ground_state": {"method": "r²SCAN+rVV10", "program": "dft", "energy_above_hull_meV_per_atom": 8, "magnetic_order": "none"}, "notes_on_the_results": {"notes": ["Without the coupling, the valence edge at Γ has three levels within 356 meV. With it, the second pair of levels there lies 199 meV lower than the first, and the third 613 meV lower. The closest fit to one threefold level has a split-off energy of 405 meV. That doesn't count as a value, since levels so far apart may be unrelated, and fit by chance.", "Without the coupling, the conduction edge isn't a threefold level that lies clear of the other bands, so it gets no split-off energy.", "Spins at the valence edge: the band's two branches lie within 1 meV of each other. Near Γ they have no splitting that is linear in k, or one with a coefficient under 0.05 eV Å. The fit gives about 0.019, which is too small to be resolved here.", "Spins at the conduction edge: the band's two branches lie 2.3 meV apart. The edge lies 0.187 Å⁻¹ from Γ, where time reversal makes them meet, and 3.4 meV lower than the band there. That is more than the splitting, so the edge has been moved by something else, and no linear coefficient describes it."]}, "run_times": {"this_property": ["r²SCAN single point, 2 runs (9 atoms): 12 s (3×3×3 k-mesh) and 26 s (5×5×5 k-mesh) on 4 vCPUs (Intel Xeon).", "r²SCAN single point with band energies, 2 runs (9 atoms, 3×3×3 k-mesh): 13 s (bands at 3 k-points) and 21 s (bands at 29 k-points) on 4 vCPUs (Intel Xeon).", "r²SCAN+SOC single point with band energies (9 atoms, 3×3×3 k-mesh, with a search for the band edges over many further k-points): 17 s on 16 vCPUs (AMD EPYC).", "Together these used 9.3 vCPU-minutes."]}}